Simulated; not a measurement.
{"formula": "Fe5Ir", "space_group": "Cmmm", "property": "optical response and colour of a metal", "method": {"name": "r²SCAN", "program": "dft", "known_error": "In our tests on 21 metals, its reflectance near 633 nm missed the measured one by 4 percentage points in the median, but by 19 to 28 in copper, TiN and AuAl₂, and in an earlier test by 38 in VN."}, "notes": ["The spectrum is that of independent particles, without local fields or spin–orbit coupling. The free electrons' damping isn't calculated, but taken as 0.1 eV. The transitions between bands are smeared by 0.1 eV, and their lifetimes, which would smooth peaks and dips, are left out.", "A reflectance is a flat surface's at normal incidence, and the colour is that of its mirror reflection in daylight. They and ε are means over polarisations. The film is free-standing and has that mean ε, and the sunlight is AM1.5G. The sphere is far smaller than the wavelength, and a value for a range is a mean over photon energy. The dip is the lowest clear local minimum from 390 to 750 nm, and its place is only rough.", "These are the figures of the magnetic order that is given, and can change much with that order. The plasma energy and colour can be far off if the moments are false.", "The lowest plasmon is taken as the first energy at which ε₁ rises through zero with an ε₂ under 2, or under 5 if that zero is sharp. The strongest peak of energy loss can lie far higher. Over 8 eV ε₁ often grazes zero, so the plasmon can be many eV wide, and another zero could have counted. Its energy hasn't been tested against measurement.", "The remaining notes are on the crystal's structure and ground state.", "r²SCAN puts the magnetic metals Cr, Fe and Co too low in energy beside many of their compounds, so one that has been made can seem unstable, most of all where that element is among its competing phases.", "The magnetic orders were compared without spin–orbit coupling, which is strong on Ir, and can change which is lowest.", "r²SCAN can give a metal moments that are too large, or that the real one lacks, and can choose the wrong order."], "values": {"unscreened_plasma_energy_of_free_electrons_eV": 4.79, "least_unscreened_plasma_energy_over_polarisations_eV": 3.98, "polarisation_of_plasmon_and_onset": "along a", "lowest_plasmon_eV": 15.62, "interband_onset_eV": null, "reflectance_percent": {"450 nm": 51, "550 nm": 56, "633 nm": 58, "650 nm": 58}, "permittivity_at_633_nm": {"ε1": -2.5, "ε2": 23}, "dip_in_reflectance": {"wavelength_nm": 400, "reflectance_percent": 49}, "interband_ε2": {"0.5 eV": 91, "0.75 eV": 60, "1 eV": 37, "1.25 eV": 30, "1.5 eV": 28, "2 eV": 22, "3 eV": 16, "5 eV": 6.9}, "plasmonic_quality_−ε1/ε2_at_633_nm": 0.11, "colour_CIELAB": {"L*": 80, "a*": 0, "b*": 5, "C*": 5}, "sunlight_absorbed_by_an_opaque_piece_percent": 38, "daylight_through_a_10_nm_film_percent": 22, "width_of_hyperbolic_range_eV": 0.0, "absorption_of_a_small_sphere_in_water_um2_per_um3": {"400 to 700 nm": 14, "700 to 1350 nm": 4.8}, "mean_interband_ε2_from_800_to_2500_nm": 46}, "structure": {"cell": {"a": 4.121, "b": 8.767, "c": 4.106}, "sites": [["Fe", "2a", 0, 0, 0], ["Fe", "4i", 0, 0.3301, 0], ["Fe", "4j", 0, 0.168, 0.5], ["Ir", "2c", 0.5, 0, 0.5]], "relaxed_in": "r²SCAN", "starting_structure": "a calculated one from the Alexandria database"}, "ground_state": {"method": "r²SCAN", "program": "dft", "energy_above_hull_meV_per_atom": 2, "magnetic_order": "ferromagnetic"}, "notes_on_the_results": {"notes": ["The free electrons' plasma energy is 4.79 eV (5.2 along a, 5.1 along b and 4.0 along c). The plasmon is given for light polarised along a, where the crystal conducts best. That polarisation's ε₁ first rises through zero at 2.89 eV, but with an ε₂ of 16 that is too damped to count as a plasmon. The lowest zero that is sharp, or has little loss, is the plasmon at 15.62 eV.", "Up to 8 eV, the mean ε₂ of the transitions between bands has a local peak of 20 at 3.5 eV. For light polarised along a, the ε₂ of the transitions between bands is already over 1 at 0.3 eV, the lowest energy that is looked at, so no onset is given. A clear window, in which it stays under 1 just above the plasmon, is looked for only where the plasmon lies under 5 eV.", "At 633 nm, depending on the polarisation, it reflects 57% along a, 57% along b and 59% along c, a contrast of 3 points by the unrounded values.", "The absorption of a small sphere of it in water has no strong, clear peak between 0.5 and 5 eV, but rises to 76 μm² per μm³ by 5 eV. The sphere's plasmon needs ε₁ near −3.5 and a small ε₂.", "From 2.73 eV to 2.89 eV, ε₁ is negative for one polarisation and positive for another, and that is the widest of several such stretches. But to count as hyperbolic it has to be larger in size than ε₂ in both, and no such range is 0.05 eV wide. Within that stretch it comes nearest at 2.81 eV, where ε is −0.31 + 16i along a, 0.33 + 16i along b and 0.00 + 15i along c."]}, "run_times": {"this_property": ["r²SCAN single point with independent-particle optics (6 atoms, 1,152 k-points, 55 empty bands, spin-polarised): 54 min on 4 vCPUs (AMD EPYC)."]}}